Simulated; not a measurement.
{"property": "binding of a point defect to a dislocation", "host": "ZnSe", "host_structure": "zinc-blende", "dislocation": "30° Shockley partial", "burgers_vector": "1/6⟨112⟩, 2.31 Å long", "line": "⟨110⟩", "glide_plane": "{111}", "core": "Se core", "form": "a bonding that the learned potential proposed", "defect": "Cd in place of Zn", "series": ["Substitutes for Zn, and its vacancy, at the 30° Shockley partial (Se core) in ZnSe, by defect", "Cd in place of Zn at the dislocations of ZnSe, by dislocation"], "definition": "The defect's energy in the perfect crystal less that at its best place found at the core, each over the same cell without it, so that a positive value means attraction. The defect is defined by the atoms added and removed, and may take any shape. The main value has the Fermi level at the middle of each method's own gap, and on each side the charge that HSE06 makes stable there, among those found. The cores' own bands keep their filling.", "cell": "A periodic cell of 576 atoms, 16.0 Å long along the line, has two straight dislocations of opposite sign, joined by a ribbon of intrinsic stacking fault. Each lies 19 Å from the nearest other, and the cell was strained to cancel its mean stress, except along the line. The two cores are chemically unlike, and can carry opposite charges, which shifts each one's electrostatic potential. One dislocation takes the defect.", "method": "Plane-wave PAW DFT in our DFT code, at 0 K, with no vibrations or spin–orbit coupling. Every run has a cutoff of 330 eV (the middle of its fade, and below the program's default for many elements), with our DFT code's larger frozen core for Se, and Gaussian smearing of 0.01 eV. r²SCAN relaxed the structures, at its own lattice. The values in HSE06 and a dielectric-dependent r²SCAN hybrid (15.6% exact exchange, which is 1/ε∞ in r²SCAN) are single points on those. Each supercell's energy follows our DFT code's search for lower electronic states, magnetic ones included. The reference is a perfect supercell of 576 atoms with the same length along the line. Forces are under 0.02 eV/Å, at the k-point (¼, ¼, ¼). Charged cells have Kumagai and Oba's correction, with r²SCAN's static permittivity (a mean of 9.5), and the two cells are aligned by the potential at the atoms farthest from the cores. A charge counts only where our own test finds its carriers bound to the defect, and not spread through the cell or along a core. A carrier that only a hybrid's own relaxation would trap is missed.", "search": "At the core the learned potential PET-MAD made 62 relaxations, from unlike sites and from random leaps. At each charge of the main search another learned potential relaxed 42 starts. DFT relaxed 31 structures: the lowest of those and some sites picked for their strain or bonding, and at other charges its own lowest and some with a bond opened. The perfect crystal was searched likewise, with 4 in DFT.", "known_errors": "This kind of calculation missed its small check against measurements. In Si, r²SCAN binds neutral O 44% and neutral B 90% more strongly than measured, and neutral Au 53% more weakly, though measurements average over sites. A weaker check of sites, mostly against images of nitride alloys, passed with 9 of 10: in eight cases in GaN, AlN and diamond (four from one experiment) r²SCAN puts the solute on the observed side of the core, as its size alone would, and in GaN it picks the dislocation that gathers more Al, but not the one that gathers more Mg. Binding energies in other hosts, and the charge levels, are unchecked. In 15 repeats, a cell with 1.8 times the atoms changed r²SCAN's binding by 0.025 eV (3%) on average, and by up to 0.08 eV (20%) for a charged dopant in GaAs. In 5, a longer line changed it by 0.016 eV (1%) on average. In 29 random cases, two searches from different seeds, one twice as wide and neither with exchanges of atoms, gave main values within 0.05 eV in 25. For a vacancy and an interstitial in SiC they differed by 0.6 and 0.7 eV (19 and 66%). In 6 cases the energy at some charge differed by over 0.1 eV, so the other charges and the levels are less sure. On 67 bindings in 14 semiconductors, r²SCAN in VASP differed by 0.024 eV (2%) on average, and at most by 0.18 eV (43%), for Cu in InP. That leaves out five in which VASP ended in another spin state, and those in which it gave no value. In 58 tests of r²SCAN, PBEsol and RPBE on small cells, these settings gave forces within 0.5% of those at 600 eV with the default cores.", "charge": {"at_the_core": 0, "in_the_perfect_crystal": 0}, "binding_energy_eV": {"r²SCAN": 0.22, "HSE06": 0.2, "dielectric-dependent r²SCAN hybrid": 0.22}, "second_code": {"about": "r²SCAN single points on the same structures and k-points, in VASP at 520 eV with its own PAW files and from the same starting moments, with the charge 0 on both sides.", "binding_eV": {"VASP": 0.22, "our DFT code": 0.22}}, "by_charge": {"+3": {"r²SCAN at the core": "4 Se at 2.61–2.80 Å, 1.0 μB, but not stable while the clean core is neutral, so the core itself may hold these carriers", "r²SCAN in the perfect crystal": "not calculated"}, "+2": {"r²SCAN at the core": "4 Se at 2.61–2.79 Å, 0.0 μB, but not stable while the clean core is neutral, so the core itself may hold these carriers", "r²SCAN in the perfect crystal": "leaves holes in a band"}, "+1": {"r²SCAN at the core": "4 Se at 2.59–2.78 Å, 1.0 μB, but not stable while the clean core is neutral, so the core itself may hold these carriers", "r²SCAN in the perfect crystal": "not calculated"}, "0": {"r²SCAN at the core": "4 Se at 2.61–2.71 Å, 0.0 μB", "r²SCAN in the perfect crystal": "4 Se at 2.61 Å, 0.0 μB", "binding_eV": {"r²SCAN": 0.22, "HSE06": 0.2}}, "−2": {"r²SCAN at the core": "leaves electrons in a band", "r²SCAN in the perfect crystal": "leaves electrons in a band"}}, "charge_levels": {"about": "Transitions between the charges that count, in eV above the perfect crystal's valence edge, so with no shallow, hydrogen-like ones. HSE06 has only the charges that r²SCAN makes stable, or nearly so, in or near its gap, at the core or in the crystal. The core's are given only within the window in which the clean core stays neutral, as judged by the clean array's bands and by opening or forming a bond to trap two carriers, with like trials of one. Here it's narrowed by a deeper trap, which separate runs found by relaxing a guest's charged form without the guest.", "r²SCAN": {"crystal's_gap": 1.88, "in_the_perfect_crystal": "none found", "window": [0.73, 1.77], "at_the_core": "none found", "binding_eV_with_the_Fermi_level_at_the_window's_ends": [0.22, 0.22]}, "HSE06": {"crystal's_gap": 2.42, "in_the_perfect_crystal": "none found", "window": [1.09, 2.31], "at_the_core": "none found", "binding_eV_with_the_Fermi_level_at_the_window's_ends": [0.24, 0.2]}}, "by_place": {"about": "r²SCAN's binding at each unlike place that it relaxed, with the charge 0 there and in the perfect crystal.", "columns": ["x from the core's middle (Å)", "y", "the clean site's volume (% over the crystal's)", "nearest atoms", "binding (eV)"], "rows": [[-1.4, 3.5, 3.0, "4 Se at 2.61–2.71 Å", 0.22], [2.1, 3.6, 4.1, "4 Se at 2.62–2.69 Å", 0.2], [0.0, 0.4, -2.1, "5 Se at 2.54–3.15 Å", 0.15], [0.0, 0.4, -2.2, "5 Se at 2.54–3.14 Å", 0.15], [-0.3, 0.4, -2.2, "5 Se at 2.57–3.15 Å", 0.11], [10.8, -9.3, 0.0, "4 Se at 2.61–2.62 Å", 0.0, "between the dislocations"]]}, "structures_in_r²SCAN": {"about": "Of the main states. Atoms are given in Å from the guest, with z along the line, and at the core y normal to {111}. The crystal's nearest neighbours are 2.45 Å apart. A Löwdin charge depends on its basis, and suits only a comparison of the two places.", "clean_core": {"period_ang": 8.01, "in_8.01_ang_of_line": {"rings_of_3_4_5_or_7_atoms": {"4": 1}, "atoms_without_their_four_usual_neighbours": {"Se bonded to 3 Zn": 2}}, "shortest_and_longest_bonds_ang": {"Zn–Se": [2.36, 2.58]}, "least_and_greatest_bond_angle_deg": [85, 134]}, "at_the_core": {"ang_from_the_core's_middle": 3.8, "side": "away from the extra half-plane (stretched)", "clean_site's_Voronoi_volume_percent_over_the_crystal's": 3.0, "clean_site's_neighbours": {"Se": 4}, "nearest_atoms": "4 Se at 2.61–2.71 Å", "ang_off_its_site": 0.09, "host_atoms_that_moved_over_0.3_bonds": 0, "Lowdin_charge_e": 1.27, "moment_added_to_the_cell_muB": 0.0, "atoms": ["Cd 0.00 0.00 0.00", "Se 1.23 -0.71 -2.19", "Se 1.35 -0.71 2.16", "Se -2.56 -0.63 -0.26", "Se 0.02 2.71 -0.03", "Se -0.44 -3.86 -0.47", "Zn 0.03 0.20 3.99", "Zn -3.59 0.26 1.77", "Zn 3.55 0.11 -1.86", "Zn 0.74 -3.17 -2.42", "Zn 0.02 0.20 -4.11", "Zn -2.68 -3.09 -0.58", "Zn -1.15 3.51 1.95", "Zn 2.35 3.48 0.08", "Zn -1.14 3.50 -2.05", "Zn 3.62 0.19 2.19", "Zn -3.58 0.26 -2.28", "Zn 1.69 -3.18 2.40"]}, "in_the_perfect_crystal": {"nearest_atoms": "4 Se at 2.61 Å", "ang_off_its_site": 0.0, "host_atoms_that_moved_over_0.3_bonds": 0, "Lowdin_charge_e": 1.27, "moment_added_to_the_cell_muB": 0.0, "relaxation_volume_from_the_cell's_pressure_ang3": 11.0, "atoms": ["Cd 0.00 0.00 0.00", "Se 1.24 -0.87 -2.13", "Se 1.24 -0.87 2.13", "Se -2.46 -0.87 0.00", "Se 0.00 2.61 0.00", "Zn 0.00 0.00 -4.05", "Zn 0.00 0.00 4.05", "Zn -3.51 0.00 -2.03", "Zn -1.17 3.31 -2.03", "Zn 2.34 3.31 0.00", "Zn -3.51 0.00 2.03", "Zn -1.17 3.31 2.03", "Zn -2.34 -3.31 0.00", "Zn 3.51 0.00 -2.02", "Zn 3.51 0.00 2.03", "Zn 1.17 -3.31 -2.02", "Zn 1.17 -3.31 2.03"]}}, "run_times": ["r²SCAN relaxation of the host alone in the dipole's cell, with a search for lower electronic states, in our DFT code (576 atoms): 45 s on one H100.", "a search of a defect's sites and shapes, with the learned potential PET-MAD, 2 runs (576 atoms): 172 to 298 s each on 16 vCPUs (AMD EPYC 9755).", "r²SCAN relaxation of the defect in the dipole's cell, with a search for lower electronic states, in our DFT code, 31 runs (576 atoms): 45 to 320 s each on one H100.", "relaxations with a learned potential, and not DFT, 8 runs (576 atoms): 5 to 11 s each on one shared H100.", "r²SCAN relaxation of the host after the guest has left, in the dipole's cell, with a search for lower electronic states, in our DFT code, 6 runs (576 atoms): 53 to 75 s each on one H100.", "HSE06 single point of the defect in the dipole's cell, with a search for lower electronic states, in our DFT code, 5 runs (576 atoms): 98 to 103 s each on one H100.", "HSE06 single point of the host alone in the dipole's cell, with a search for lower electronic states, in our DFT code (576 atoms): 102 s on one H100.", "r²SCAN relaxation of carriers that the clean core traps, in the dipole's cell, with a search for lower electronic states, in our DFT code, 7 runs (576 atoms): 47 to 299 s each on one H100.", "HSE06 single point of carriers that the clean core traps, in the dipole's cell, with a search for lower electronic states, in our DFT code, 3 runs (576 atoms): 99 to 110 s each on one H100.", "dielectric-dependent r²SCAN hybrid single point of the defect in the dipole's cell, with a search for lower electronic states, in our DFT code (576 atoms): 139 s on one H100.", "dielectric-dependent r²SCAN hybrid single point of the host alone in the dipole's cell, with a search for lower electronic states, in our DFT code (576 atoms): 134 s on one H100.", "r²SCAN relaxation of the host alone in the perfect supercell, with a search for lower electronic states, in our DFT code (576 atoms): 46 s on one H100.", "r²SCAN relaxation of the defect in the perfect supercell, with a search for lower electronic states, in our DFT code, 4 runs (576 atoms): 43 to 53 s each on one H100.", "HSE06 single point of the defect in the perfect supercell, with a search for lower electronic states, in our DFT code (576 atoms): 107 s on one H100.", "HSE06 single point of the host alone in the perfect supercell, with a search for lower electronic states, in our DFT code (576 atoms): 96 s on one H100.", "dielectric-dependent r²SCAN hybrid single point of the defect in the perfect supercell, with a search for lower electronic states, in our DFT code (576 atoms): 138 s on one H100.", "dielectric-dependent r²SCAN hybrid single point of the host alone in the perfect supercell, with a search for lower electronic states, in our DFT code (576 atoms): 143 s on one H100."]}